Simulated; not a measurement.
{"formula": "Zr3NbFe4", "space_group": "P4/mmm", "property": "electric field gradients and quadrupole couplings", "method": {"name": "r²SCAN", "program": "dft", "known_error": "In our tests on 74 crystals, none a known magnet or with a U, 83 quadrupole couplings lay typically 10% from the measured ones, but small ones can be far off, and in four salts with nearly degenerate d orbitals Fe's Mössbauer splittings were mostly 1.6 to 3 times too large."}, "notes": ["The gradients are for atoms at rest. Vzz is the tensor's principal value of largest size. A coupling is the size of eQVzz/h, for the isotope's tabulated quadrupole moment Q (Stone, IAEA, INDC(NDS)-0833, 2021). A site's number counts its element's sites in the structure's order.", "The gradients are those of the magnetic state, whose order, uneven filling of the orbitals or slight distortion can give a site a gradient or an asymmetry that the structure's symmetry forbids. Where it makes a site's atoms differ, the largest is given. An NQR line leaves out the hyperfine field of that order, which would split it.", "The remaining notes are on the crystal's structure and ground state.", "r²SCAN puts the magnetic metals Cr, Fe and Co too low in energy beside many of their compounds, so one that has been made can seem unstable, most of all where that element is among its competing phases.", "r²SCAN can give a metal moments that are too large, or that the real one lacks, and can choose the wrong order."], "caution": "Some of these results are doubtful; see the notes after them.", "structure": {"cell": {"a": 3.14, "c": 12.765}, "sites": [["Zr", "1a", 0, 0, 0], ["Zr", "2g", 0, 0, 0.2517], ["Nb", "1b", 0, 0, 0.5], ["Fe", "2h", 0.5, 0.5, 0.127], ["Fe", "2h", 0.5, 0.5, 0.3853]], "relaxed_in": "r²SCAN", "starting_structure": "a guess, made by putting other elements into a known structure and scaling its cell"}, "values": {"sites": {"Zr1": {"Vzz_1e21_V_per_m2": 2.07, "asymmetry": 0.97, "isotope": "91Zr", "quadrupole_coupling_size_MHz": 8.79, "highest_NQR_line_MHz": 2.33}, "Zr2": {"Vzz_1e21_V_per_m2": -2.32, "asymmetry": 0.87, "isotope": "91Zr", "quadrupole_coupling_size_MHz": 9.86, "highest_NQR_line_MHz": 2.66}, "Nb": {"Vzz_1e21_V_per_m2": -2.44, "asymmetry": 0.41, "Vzz_axis": "at right angles to c", "isotope": "93Nb", "quadrupole_coupling_size_MHz": 18.8, "highest_NQR_line_MHz": 3.1}, "Fe1": {"Vzz_1e21_V_per_m2": 1.69, "asymmetry": 0.78}, "Fe2": {"Vzz_1e21_V_per_m2": 1.06, "asymmetry": 0.64}}}, "ground_state": {"method": "r²SCAN", "program": "dft", "energy_above_hull_meV_per_atom": 142, "magnetic_order": "antiferromagnetic", "kind_of_order_is_decided_in_this_method": false}, "notes_on_the_results": {"notes": ["By Löwdin's projections, Nb's d orbitals hold 4.42 electrons, and dxy + dx²−y² − (dxz + dyz)/2 − dz² is 0.00, with z along the axis of Vzz. These counts move charge from anions to cations, so they compare only between sites with like neighbours, and to about 0.03 electron. A positive imbalance makes Vzz more positive, but uneven p orbitals, which aren't counted, often outweigh it.", "At Zr1, Zr2, Fe1 and Fe2, a coarser mesh of k-points may change the gradient by up to a quarter, or by 0.04 × 10²¹ V/m² where it is small.", "Where the asymmetry is near 1, Vzz's sign and axis say little.", "The remaining notes are on the crystal's structure and ground state.", "The magnetic order is undecided, since the lowest states are too close to rank with confidence.", "In its magnetic order, a distortion strains the crystal by up to 1.0%, which is averaged out in the structure that is given."]}, "run_times": {"this_property": ["r²SCAN single point with electric field gradients, 2 runs (16 atoms, spin-polarised): 34 s (360 k-points) and 79 s (784 k-points) on 16 vCPUs (AMD EPYC).", "r²SCAN single point (16 atoms, 384 k-points, spin-polarised): 52 s on 16 vCPUs (AMD EPYC).", "Together these used 44 vCPU-minutes."]}}